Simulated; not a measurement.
{"formula": "MgMn2Pd5", "space_group": "I4/mmm", "property": "magnetocrystalline anisotropy and orbital moments", "method": {"name": "r²SCAN with spin–orbit coupling, in the projected form, by second variation, summed by tetrahedra", "program": "dft", "known_error": "On 20 ferromagnetic metals in our tests, given their measured structures and orders, it had the measured easy direction for 16 and the anisotropy constant within a factor of two for 10, but another order can reverse its sign. r²SCAN has no unique form for spins that can tilt. On 60 random magnets with small cells, in the DFT code but with smearing, older PAW data and coarser k-meshes, the spin–orbit part in its multicollinear form, which we trust less, differed from the projected form's by a median of 21%, and had the other sign for 6. In the projected form, second variation came within 10% of self-consistent runs for 56 of the 58 of those that had both."}, "notes": ["In the calculated order, spins are opposed in all of the Mn–Mn pairs at 2.88 Å and in none at 4.07 Å. The real crystal's pattern can be another.", "The anisotropy is for 0 K, and includes the dipolar energy. We haven't tested the orbital moments against measurements.", "The remaining notes are on the crystal's structure and ground state.", "r²SCAN can give a metal moments that are too large, or that the real one lacks, and can choose the wrong order."], "structure": {"cell": {"a": 4.069, "c": 14.515}, "sites": [["Mg", "2a", 0, 0, 0], ["Mn", "4e", 0, 0, 0.2494], ["Pd", "2b", 0, 0, 0.5], ["Pd", "8g", 0, 0.5, 0.1312]], "relaxed_in": "r²SCAN", "starting_structure": "a calculated one from the Alexandria database"}, "values": {"anisotropy_constant_MJ_per_m3": -0.22, "anisotropy_energy_meV_per_magnetic_atom": -0.082, "easy_plane_at_right_angles_to": "c", "direction_is_clear_of_the_k_point_error": true, "orbital_moments_μB": {"spins along c": {"Mn": 0.012}, "spins along a": {"Mn": 0.012}}}, "ground_state": {"method": "r²SCAN", "program": "dft", "energy_above_hull_meV_per_atom": 7, "magnetic_order": "antiferromagnetic"}, "notes_on_the_results": {"notes": ["Spin–orbit coupling is added to the collinear state by second variation. In r²SCAN the spin moments within atomic spheres are Mn ±4.10 μB.", "The spins lie in the plane at right angles to c. Along c they cost 0.082 meV per magnetic atom more, so K = −0.218 MJ/m³, to within about 0.032 from the k-points and how they are summed.", "In meV per magnetic atom, the energy along a less that along c is made of −0.169 from spin–orbit coupling in second variation with smearing, +0.005 from removing the smearing and +0.082 from the dipolar fields between the atoms (without a sample's shape). Half the change in each element's spin–orbit energy is Mg +0.000, Mn −0.157, Pd −0.009. That splits what two elements cause together equally between them, and would add up to the first part if second order were exact.", "Orbital moments are means over a site's atoms, projected on orthogonalised (Löwdin) atomic orbitals, in second variation, and positive where parallel to the atom's spin.", "The dipolar part is summed over the spin density of the run without spin–orbit coupling. It leaves out each atom's field on itself, taking an atom to be all the points that lie nearest to it.", "In its projected form, r²SCAN sees the spin density only along the direction that is being tested, so a tilt of the spins away from that direction has no exchange field.", "The finest k-mesh has 3,888 points. The directions' energies are summed on it by tetrahedra, which have no smearing but converge more slowly with the k-mesh. The density, the spin and orbital moments and the elements' shares have a Gaussian smearing of 0.1 eV. The PAW data and the cutoff, of 528 eV, are the defaults of the DFT code."]}, "run_times": {"this_property": ["r²SCAN single point (8 atoms, 486 k-points, spin-polarised): 91 s on 4 vCPUs (Intel Xeon).", "NumPy and SciPy, dipolar sum over the spin density: 8 s on 4 vCPUs (Intel Xeon).", "r²SCAN single point with force-theorem magnetic anisotropy, continued from the converged state (8 atoms, 486 k-points, 3,888-point k-mesh for the non-self-consistent bands, spin-polarised): 13 min on 4 vCPUs (Intel Xeon).", "Together these used 57 vCPU-minutes."]}}